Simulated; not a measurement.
{"formula": "PtCrO4", "space_group": "I4_1md", "property": "optical response and colour of a metal", "method": {"name": "r²SCAN", "program": "dft", "known_error": "In our tests on 21 metals, its reflectance near 633 nm missed the measured one by 4 percentage points in the median, but by 19 to 28 in copper, TiN and AuAl₂, and in an earlier test by 38 in VN."}, "notes": ["The spectrum is that of independent particles, without local fields or spin–orbit coupling. The free electrons' damping isn't calculated, but taken as 0.1 eV. The transitions between bands are smeared by 0.1 eV, and their lifetimes, which would smooth peaks and dips, are left out.", "A reflectance is a flat surface's at normal incidence, and the colour is that of its mirror reflection in daylight. They and ε are means over polarisations. The film is free-standing and has that mean ε, and the sunlight is AM1.5G. The sphere is far smaller than the wavelength, and a value for a range is a mean over photon energy.", "These are the figures of the magnetic order that is given, and can change much with that order. The plasma energy and colour can be far off if the moments are false.", "The lowest plasmon is taken as the first energy at which ε₁ rises through zero with an ε₂ under 2, or under 5 if that zero is sharp. The strongest peak of energy loss can lie far higher. Over 8 eV ε₁ often grazes zero, so the plasmon can be many eV wide, and another zero could have counted. Its energy hasn't been tested against measurement.", "The remaining notes are on the crystal's structure and ground state.", "Without a U, r²SCAN can turn an insulating oxide or halide with moments into a metal.", "r²SCAN can give a metal moments that are too large, or that the real one lacks, and can choose the wrong order."], "structure": {"cell": {"a": 6.335, "c": 6.086}, "sites": [["Pt", "4a", 0, 0, 0], ["Cr", "4a", 0, 0, 0.4927], ["O", "8b", 0, 0.3031, 0.5043], ["O", "8b", 0, 0.3096, 0.99]], "relaxed_in": "r²SCAN", "starting_structure": "a calculated one, made by putting other elements into a structure from the Materials Project or the Crystallography Open Database and relaxing it with the learned potential PET-OMat"}, "values": {"unscreened_plasma_energy_of_free_electrons_eV": 2.16, "polarisation_of_plasmon_and_onset": "none, as they are those of the mean ε", "lowest_plasmon_eV": 10.22, "interband_onset_eV": null, "reflectance_percent": {"450 nm": 26, "550 nm": 27, "633 nm": 24, "650 nm": 23}, "permittivity_at_633_nm": {"ε1": 7.9, "ε2": 2.0}, "interband_ε2": {"0.5 eV": 11, "0.75 eV": 4.3, "1 eV": 2.7, "1.25 eV": 2.1, "1.5 eV": 1.8, "2 eV": 2.2, "3 eV": 4.2, "5 eV": 8.3}, "colour_CIELAB": {"L*": 58, "a*": -4, "b*": 0, "C*": 4}, "sunlight_absorbed_by_an_opaque_piece_percent": 74, "daylight_through_a_10_nm_film_percent": 63, "width_of_hyperbolic_range_eV": 0.0, "absorption_of_a_small_sphere_in_water_um2_per_um3": {"400 to 700 nm": 6.8, "700 to 1350 nm": 6.0}, "mean_interband_ε2_from_800_to_2500_nm": 3.6}, "ground_state": {"method": "r²SCAN", "program": "dft", "energy_above_hull_meV_per_atom": 0, "magnetic_order": "ferromagnetic"}, "notes_on_the_results": {"notes": ["The mean ε₁ first rises through zero at 0.95 eV, but with an ε₂ of 3.7 that is too damped to count as a plasmon. With such a loss a zero counts only if its width is under a fifth of its energy, and this one's width is 0.50 eV. The lowest zero that is sharp, or has little loss, is the plasmon at 10.22 eV.", "Up to 8 eV, the mean ε₂ of the transitions between bands has a local peak of 9.2 at 6.0 eV. It is already over 1 at 0.3 eV, the lowest energy that is looked at, so no onset is given. A clear window, in which it stays under 1 just above the plasmon, is looked for only where the plasmon lies under 5 eV.", "At 633 nm, depending on the polarisation, it reflects 25% across c and 21% along c, a contrast of 4 points.", "Between 0.5 and 5 eV, a small sphere of it in water absorbs with its most prominent peak at 0.81 eV, where its cross-section for each volume is 17 μm² per μm³ and ε is −2.0 + 4.1i for the polarisation that absorbs most. By 5 eV that cross-section has risen further, to 32. The sphere's plasmon needs ε₁ near −3.5 and a small ε₂.", "From 6.23 eV to 6.43 eV, ε₁ is negative for one polarisation and positive for another, and that is the widest of several such stretches. But to count as hyperbolic it has to be larger in size than ε₂ in both, and no such range is 0.05 eV wide. Within that stretch it comes nearest at 6.32 eV, where ε is 0.92 + 7.5i across c and −0.48 + 11i along c."]}, "run_times": {"this_property": ["r²SCAN single point with independent-particle optics (12 atoms, 768 k-points, 62 empty bands, k·p interpolation between the k-points, spin-polarised): 11 min on 16 vCPUs (AMD EPYC)."]}}